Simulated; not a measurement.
{"formula": "CrCo5", "space_group": "C2/m", "property": "orbital make-up of the electronic states", "method": {"name": "r²SCAN, with Löwdin's projections of the states", "program": "our DFT code", "known_error": "In our tests on 61 crystals, our DFT code and VASP agreed within 0.05 eV on a centre and 1 point on a share nine times in ten, but another choice of orbitals often changes a share by 10 to 60% of itself, and typically moves a centre by 0.1 eV, or by 0.3 for an early metal's d and 0.7 for a metal's p."}, "notes": ["Our DFT code projects the states on free atoms' orbitals, made orthogonal by Löwdin's method, and our own script averages over energy, so counts and shares are approximate.", "A shell's centre is the mean energy of the middle 80% of its filled states, over all its element's atoms, and its marks are the means around their 10% and 90% points. Its count includes its share of the bonds, so a formally empty shell has one too.", "Energies are from the Fermi level, and states are counted down to −12 eV, or −17 for Cr 3d. A shell may have gaps between its marks, so its centre is a mean and needn't be a level. Weight in a distant band can pull a mark far out, and the centre too.", "Densities of states are of both spins, and are converged to about 5%, except beside narrow peaks and in dips. Those at the Fermi level are averaged over about 0.1 eV, so beside a steep edge they take in its tail.", "The rest of the states lies in shells that aren't named, such as most elements' outer s, or in no orbital, as between the atoms. Most metals' empty p shells aren't projected on, so their neighbours' counts and shares take in part of that weight.", "The remaining notes are on the crystal's structure and ground state.", "r²SCAN puts the magnetic metals Cr, Fe and Co too low in energy beside many of their compounds, so one that has been made can seem unstable, most of all where that element is among its competing phases.", "r²SCAN can give a metal moments that are too large, or that the real one lacks, and can choose the wrong order."], "values": {"filled_shells": {"Cr 3d": {"electrons_per_atom": 5.0, "centre_eV": -2.89, "lower_mark_eV": -4.9, "upper_mark_eV": -0.6}, "Co 3d": {"electrons_per_atom": 7.8, "centre_eV": -2.91, "lower_mark_eV": -4.9, "upper_mark_eV": -1.0}}, "states_at_the_fermi_level_per_eV_per_atom": 0.99, "mean_states_per_eV_per_atom_in_ranges_from_the_fermi_level": {"−1.5 to 0 eV": 1.0, "−0.3 to 0 eV": 0.89, "0 to 0.3 eV": 1.1, "0 to 1.5 eV": 1.3}, "shares_at_the_fermi_level_percent": {"Co 3d": 75, "Cr 3d": 16, "the rest": 10}, "states_at_the_fermi_level_per_eV_per_atom_of_its_element": {"Cr 3d": 0.93, "Co 3d": 0.88}}, "structure": {"cell": {"a": 7.982, "b": 3.522, "c": 5.015, "beta": 109.11}, "sites": [["Cr", "2a", 0, 0, 0], ["Co", "2c", 0, 0, 0.5], ["Co", "4i", 0.3306, 0, 0.6603], ["Co", "4i", 0.3344, 0, 0.1735]], "relaxed_in": "r²SCAN", "starting_structure": "a calculated one from the Alexandria database"}, "ground_state": {"method": "r²SCAN", "program": "our DFT code", "energy_above_hull_meV_per_atom": 147, "magnetic_order": "ferrimagnetic"}, "notes_on_the_results": {"notes": ["Within 1.5 eV of the Fermi level the density of states, per eV and atom and averaged over about 0.1 eV, is highest (1.78) at +0.90 eV. It stays above half of that from −0.18 to +1.33 eV. Within 1.5 eV of the Fermi level it is lowest (0.65) at the upper end of that range."]}, "run_times": {"this_property": ["Our DFT code, r²SCAN single point with density of states (6 atoms, 968 k-points, 6,174-point k-mesh for the density of states, spin-polarised): 2.0 min on 16 vCPUs (Intel Xeon)."]}}